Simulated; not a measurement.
{"formula": "Cd2OS", "space_group": "I-42d", "property": "barrier to an atom's migration", "of": {"atom": "O", "mechanism": "interstitial", "path": "the easiest"}, "method": {"name": "r²SCAN in a supercell, on paths from nudged elastic bands in the learned potential PET-MAD", "program": "The DFT code, with UPET 0.3.1 and ASE 3.30 for the paths", "known_error": "For insulators' own interstitials we have compared only four barriers with measurements, and plain r²SCAN was 0.2 to 0.4 eV too low for F in three fluorites, and 0.06 for Ag in AgBr; the highest of those barriers is about 1.0 eV."}, "notes": ["The barrier is the least energy, above the lowest form of one isolated interstitial, at which the hops that were found join into an endless path. The energy to make the interstitial, its binding to other defects, and zero-point motion are left out.", "The supercell has 64 atoms and repeats every 11.0 Å, with the crystal's lattice held. The supercell is neutral, but its interstitial may pass charge to the crystal's bands, and a real one may be charged.", "The potential's own figures, the hops' lengths and the size corrections come from structures that the learned potential PET-MAD relaxed and DFT didn't. The potential was trained on r²SCAN.", "Each energy has its own size correction, for the strain between the defect and its periodic copies, which the potential finds in a cell of 320 atoms.", "For such a defect a potential can be much farther from DFT than for a simple ion in a salt.", "The search follows a limited number of forms and hops, and can miss a lower path.", "Fixed settings of the search for hops, unless a run says otherwise: BFGS relaxes the defect's forms to 0.015 eV/Å or for 150 steps, whichever comes first. Each hop is first relaxed halfway along, in up to 5 of the roomiest ways past the atoms in between. Only hops that may bear on a barrier, and a few more, get a band, by one of those ways. Another way gets one only if its middle lies below that band's top, so a lower way can be missed. A band starts with 5 to 9 images between its ends, and has springs of 1 eV/Å² and the improved tangent. FIRE moves it to 0.3 eV/Å or for 25 steps, and then, with its top image climbing and looser limits for the others, to 0.04 eV/Å or for 80 steps. A band that passes a resting place is split there. A top image that hasn't settled is then moved on its own, by BFGS. A hop is given up if its ends relax to other places, if over 0.12 eV/Å is left on its top image, or if an atom jumps over 2.2 Å between images. In a larger cell BFGS relaxes each form and saddle to 0.01 eV/Å or for 110 steps, with a saddle kept from moving along its unstable mode, or along its band if none is found. It counts as lost there if its fastest atom's distance to one of its 4 nearest neighbours changes by over 0.3 Å. Any band still running 120 minutes into the search is stopped, and so is any relaxation at 180 minutes.", "Fixed settings of the denser bands in PET-MAD: up to 12 hops that still have no saddle, and may decide the easiest path or the barrier that was asked for, get such bands from two starts, and keep the lower. Those have 7 to 35 images between their ends, whatever number the run has set, and springs of 5 eV/Å². FIRE moves them whole for up to 250 steps, and only then do their top images climb, by BFGS. They are given up 220 minutes into the search, and in this potential the search's other two limits on time are 180 minutes longer than usual.", "Fixed settings of DFT's correction of a hop: it takes up to 10 quasi-Newton steps, which start from the potential's force constants and move no atom over 0.2 Å. They end once the next is predicted to change the energy by under 0.02 eV, or 0.06 after the last that is allowed, and that change is added. A saddle whose first forces reach 0.15 eV/Å (rms) is also tested by a step off it, if any step is left.", "The remaining notes are on the crystal's structure and ground state.", "The gap of an oxide of Zn, Cd, In or tetravalent Sn in r²SCAN is often half the real one."], "structure": {"cell": {"a": 5.477, "c": 10.806}, "sites": [["Cd", "8d", 0.1973, 0.25, 0.125], ["O", "4a", 0, 0, 0], ["S", "4b", 0, 0, 0.5]], "relaxed_in": "r²SCAN", "starting_structure": "a calculated one from the Alexandria database"}, "values": {"barrier_eV": 1.36, "path_crosses_the_crystal": "in the ab plane", "hops_calculated_in_DFT": [{"between": "form A and form B", "length_Å": 3.34, "saddle_above_the_lowest_form_eV": 1.36}], "neighbours_of_the_atom_that_moves_farthest": {"at_the_limiting_saddle": "2 Cd at 2.16 Å and 1 O at 1.50 Å", "nearest_other_atom_there": "Cd at 3.02 Å", "nearest_Cd_there_had_they_not_moved": "1.82 to 1.91 Å"}, "size_correction_in_the_barrier_eV": -0.01, "by_the_learned_potential_alone": {"barrier_eV": 1.38, "energies_along_the_limiting_hop_without_size_correction_eV": [0.0, 0.15, 0.36, 1.15, 1.36, 1.39, 1.33, 1.32, 1.22], "limiting_hop_bows_by_Å": 0.7}}, "ground_state": {"method": "r²SCAN", "program": "dft", "energy_above_hull_meV_per_atom": 72, "magnetic_order": "none"}, "notes_on_the_results": {"notes": ["As the potential relaxes it, without DFT, the interstitial can rest in several forms. Form A is at (0.28, 0.54, 0.03), with 1 S at 1.64 Å and 2 Cd at 2.19 to 2.42 Å. Form B, which is 1.18 eV higher, is at (0.53, 0.02, 0.68), with 2 Cd at 2.18 Å and 1 O at 1.46 Å. Form C, which is 1.25 eV higher, is a pair of O atoms 1.48 Å apart, in place of one on a site of O.", "The path also needs 1 other kind of hop, with a lower saddle, which this calculation left to the potential. As the potential relaxes it, form B has equivalent places 0.4 Å apart, which the search counts as one. No saddle was sought for the step between them, so if the path needs that step, the barrier may be higher.", "The interstitial and the saddle were both started with a spin, and ended with none.", "On the potential's interstitial and saddle, r²SCAN found forces of 0.07 eV/Å (rms). Relaxing them in r²SCAN moved atoms by up to 0.38 Å. That took 1 step for the interstitial and 5 steps for the saddle.", "Of 26 candidate hops, the potential has a finished band for 19. The search dropped 3 of the 26 beforehand, for lying over about 5 eV halfway or for sliding to another resting place. With no correction for the cell's size, it has the limiting hop's top at 1.39 eV. The lowest hops that this calculation left to the potential are one from form A to form A, of 1.85 Å, with its top at 0.29 eV; one from form A to form A, of 2.47 Å in the ab plane, at 0.38 eV; one from form B to form B, of 0.74 Å, at 1.22 eV. Those with no finished band include one from form C to form C, in which 3 atoms move, by 3.36, 0.78 and 0.78 Å, whose roughly relaxed middle lies at 1.61 eV.", "Joining hops into one network in all three directions takes 1.79 eV, by a calculation that rests partly on structures which only the potential relaxed.", "In the supercell the potential has 1.39 eV for the saddle that limits its own easiest path, and on the same structures, with no atom moved, a second potential, PET-OMat, has 1.42 eV."]}, "run_times": {"this_property": ["The learned potential PET-MAD, relaxations and nudged elastic bands for an interstitial's hops, then single points of the smaller cell in PET-OMat (65 atoms, at least 19 paths, minima and saddles relaxed again with 321 atoms): 4.2 h on 16 vCPUs (AMD EPYC).", "The learned potential PET-MAD, finite-difference Hessian to precondition DFT's steps, 2 runs (65 atoms): 61 to 62 s each on 4 vCPUs (AMD EPYC).", "r²SCAN single point, 8 runs (65 atoms, 9 k-points, spin-polarised): 37 to 67 s each on 16 vCPUs (AMD EPYC), summing to 6.9 min.", "Together these used 70 vCPU-hours."]}}